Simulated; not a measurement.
{"formula": "NbPd6Au", "space_group": "P4/mmm", "property": "surface energy and work function", "of": {"face": "(1 0 1)", "terminations": ["2 Pd, with NbPd at 0.88 Å beneath it as cut", "PdAu, with 2 Pd at 0.88 Å beneath it as cut"]}, "method": {"name": "r²SCAN on a slab", "program": "dft", "known_error": "In our r²SCAN tests, work functions were 0.2 eV too low on average and up to 0.7 (37 faces of 16 crystals), and five elements' mean surface energies within 21% of measurement; compounds' are untested."}, "notes": ["The surface stress is rough: in our test on one face of a metal, it went from 0.8 to 1.9 N/m with the mesh and the thickness.", "The slab's two sides differ, so its energy and stress are their means, and any pair of numbers is in the order of the terminations.", "The slab is bare and stoichiometric. A learned potential (PET-OMat) chose its cut and starting positions, from which r²SCAN relaxed it, with its middle held. A reconstruction may have been missed, and no other thickness was tried.", "The values leave out spin–orbit coupling."], "values": {"mean_surface_energy_J_per_m2": 1.94, "work_function_eV": [4.39, 4.87], "mean_tensile_surface_stress_averaged_over_directions_N_per_m": 1.9, "outer_atoms_move_out_from_slab_middle_A": [{"Pd": -0.05}, {"Au": -0.1, "Pd": -0.09}]}, "structure": {"cell": {"a": 3.944, "c": 7.938}, "sites": [["Nb", "1a", 0, 0, 0], ["Pd", "1c", 0.5, 0.5, 0], ["Pd", "1d", 0.5, 0.5, 0.5], ["Pd", "4i", 0, 0.5, 0.2391], ["Au", "1b", 0, 0, 0.5]], "relaxed_in": "r²SCAN", "starting_structure": "a calculated one from the Alexandria database", "slab": {"atoms": 24, "thickness_A": 10.6, "surface_cell": {"a": 3.94, "b": 8.86, "gamma": 90.0}}}, "ground_state": {"method": "r²SCAN", "program": "dft", "energy_above_hull_meV_per_atom": 0, "magnetic_order": "none"}, "notes_on_the_results": {"notes": ["The cut breaks 28.6 Pd–Pd (2.74 to 2.86 Å), 17.2 Pd–Au (2.79 to 2.86 Å) and 11.4 Nb–Pd (2.74 to 2.79 Å) bonds per nm², for the two new faces together.", "Another cut of this face gives 1.93 J/m²."]}, "run_times": {"this_property": ["The learned potential PET-OMat, first guess at the structure, which DFT may not use (8 atoms): 13 s on 4 vCPUs (Intel Xeon).", "The learned potential PET-OMat, screening and relaxations of candidate slabs, 3 runs (at most 112 atoms): from 15 s (1 face) to 2.7 min (13 faces) on 16 vCPUs, summing to 3.6 min.", "r²SCAN relaxation in a fixed cell, 4 runs (cell with vacuum): from 30 s (24 atoms, 50 k-points, 4 steps) to 3.4 min (48 atoms, 25 k-points, 4 steps) on 16 vCPUs (Intel Xeon), summing to 5.8 min.", "r²SCAN single point, 4 runs: from 19 s (8 atoms, 1,764 k-points) to 95 s (16 atoms, 196 k-points, cell with vacuum) on 4 vCPUs (Intel Xeon), summing to 3.3 min.", "r²SCAN single point, 4 runs: from 22 s (16 atoms, 931 k-points) to 2.0 min (48 atoms, 49 k-points, cell with vacuum) on 16 vCPUs, summing to 4.8 min.", "Together these used 4.0 vCPU-hours.", "These runs were for 4 cuts of its faces together."]}}